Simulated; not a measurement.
{"formula": "C11H16O6", "space_group": "P2_1", "property": "Bader charges", "method": {"name": "r²SCAN+rVV10, with Bader's analysis of the density", "program": "our DFT code", "known_error": "In our tests on over 100 crystals, our DFT code's and VASP's mean charges of an element differed by 0.01 e in the median, and by about 0.3 e at most, in perchlorates, where our DFT code's match a calculation with all the electrons."}, "notes": ["Sites are numbered by element in the order of the structure's list, and are given only where an element's atoms differ by 0.05 e or more.", "A Bader charge is not an oxidation state: in a salt it's usually smaller, and in an alloy it also counts how the atoms share the space.", "Our own script averages the atoms' charges, and gives any maximum of the density on a bond between two like atoms of a non-metal or metalloid to those atoms.", "The remaining notes are on the crystal's structure and ground state.", "In a crystal of molecules, the gap in r²SCAN+rVV10 was typically 35 to 45% narrower than by G₀W₀ in our tests."], "values": {"mean_charges_e": {"C": 0.45, "H": 0.14, "O": -1.19}, "charges_of_unlike_sites_e": {"C1": -0.06, "C2": 0.53, "C3": 0.46, "C4": 1.61, "C5": -0.03, "C6": 0.54, "C7": 1.62, "C8": 0.44, "C9": -0.03, "C10": -0.05, "C11": -0.07, "H1": 0.62, "H2": 0.09, "H3": 0.08, "H4": 0.04, "H5": 0.1, "H6": 0.01, "H7": 0.62, "H8": 0.09, "H9": 0.05, "H10": 0.08, "H11": 0.06, "H12": 0.06, "H13": 0.06, "H14": 0.06, "H15": 0.1, "H16": 0.05, "O1": -1.17, "O2": -1.25, "O3": -1.25, "O4": -1.18, "O5": -1.14, "O6": -1.13}, "mean_basin_volumes_Å3": {"C": 8.2, "H": 6.0, "O": 15.5}}, "structure": {"cell": {"a": 7.693, "b": 8.361, "c": 9.248, "beta": 96.57}, "sites": [["C", "2a", 0.0682, 0, 0.3217], ["C", "2a", 0.0919, 0.5863, 0.636], ["C", "2a", 0.1505, 0.7145, 0.7484], ["C", "2a", 0.1581, 0.6979, 0.0056], ["C", "2a", 0.216, 0.5976, 0.1356], ["C", "2a", 0.2445, 0.4721, 0.6149], ["C", "2a", 0.2827, 0.0507, 0.8378], ["C", "2a", 0.3018, 0.8118, 0.7027], ["C", "2a", 0.3522, 0.144, 0.9697], ["C", "2a", 0.4152, 0.5586, 0.6139], ["C", "2a", 0.4443, 0.7092, 0.6572], ["H", "2a", 0.0238, 0.5976, 0.425], ["H", "2a", 0.0396, 0.9389, 0.2176], ["H", "2a", 0.0407, 0.7927, 0.7644], ["H", "2a", 0.1132, 0.9107, 0.4032], ["H", "2a", 0.1108, 0.5131, 0.1489], ["H", "2a", 0.1731, 0.0865, 0.3133], ["H", "2a", 0.1238, 0.3045, 0.4933], ["H", "2a", 0.2515, 0.8912, 0.6139], ["H", "2a", 0.2558, 0.3851, 0.7045], ["H", "2a", 0.2423, 0.198, 0.0163], ["H", "2a", 0.2351, 0.6718, 0.2328], ["H", "2a", 0.3329, 0.5289, 0.1214], ["H", "2a", 0.4333, 0.2418, 0.9364], ["H", "2a", 0.4311, 0.0716, 0.0498], ["H", "2a", 0.4297, 0.266, 0.3488], ["H", "2a", 0.5195, 0.4892, 0.5743], ["O", "2a", 0.0494, 0.6738, 0.5039], ["O", "2a", 0.0742, 0.8205, 0.006], ["O", "2a", 0.1622, 0.0943, 0.7507], ["O", "2a", 0.2079, 0.3901, 0.4799], ["O", "2a", 0.2067, 0.6328, 0.8826], ["O", "2a", 0.3704, 0.9128, 0.824]], "relaxed_in": "r²SCAN+rVV10", "starting_structure": "a measured one from the Crystallography Open Database"}, "ground_state": {"method": "r²SCAN+rVV10", "program": "our DFT code", "energy_above_hull_meV_per_atom": 193, "magnetic_order": "none"}, "notes_on_the_results": {"notes": ["The basins leave out 6% of the cell, where the density is under 0.001 electrons per bohr³.", "The remaining notes are on the crystal's structure and ground state.", "Its volume ends 7% smaller than in the measured structure from which it began. The calculation leaves out thermal and zero-point expansion."]}, "run_times": {"this_property": ["Our DFT code, r²SCAN+rVV10 single point with Bader charges (66 atoms, 72 k-points): 50 s on 16 vCPUs (Intel Xeon)."]}}